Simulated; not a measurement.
{"title": "First ligand exchange, on hydroxylated α-Al₂O₃(0001), with 15.3 bridging OH per nm²: InEt₃ binds at O–H and loses Et as C₂H₆", "sort": "first ligand exchange", "process": "Steps of this sort occur in a precursor's half-cycle of atomic layer deposition. These molecules and this surface are one of many combinations that were calculated for comparison, and need not be a working process.", "equation": "O–H* + InEt₃ → O–InEt₂* + C₂H₆", "notation": "A star marks what is bound to the surface. Et is ethyl.", "surface": "hydroxylated α-Al₂O₃(0001), with 15.3 bridging OH per nm²", "molecules": ["InEt₃, triethylindium", "C₂H₆, ethane"], "series": [{"series": "on several surfaces: InEt₃ binds at X–H and loses Et as C₂H₆", "what_changes": "the surface", "here": "hydroxylated α-Al₂O₃(0001), with 15.3 bridging OH per nm²"}, {"series": "on hydroxylated α-Al₂O₃(0001), with 15.3 bridging OH per nm²: MEt₃ binds at O–H and loses Et as C₂H₆", "what_changes": "the central atom M", "here": "In"}, {"series": "on hydroxylated α-Al₂O₃(0001), with 15.3 bridging OH per nm²: InL₃ binds at O–H and loses L as HL", "what_changes": "the ligand L", "here": "Et"}], "method": {"slab": "The slab was cut from the bulk crystal, with 4 Al–O₃–Al layers, of which the lowest is held. Each outer Al was replaced by three H. Its back is bare and relaxed. The cell has r²SCAN+rVV10's own lattice constants. For this record DFT relaxed all but the 35 held atoms of the slab's 154 (Al₄₉H₂₁O₈₄), in a periodic cell of 12.58 by 12.58 Å at 120° (1.37 nm²) that is 25 Å high. Any DFT that went into making the slab beforehand, as for its lattice constants, was done in our DFT code, another plane-wave PAW code.", "dft": "Plane-wave PAW DFT in VASP 6.6.1, with a cutoff of 500 eV, the Γ point alone, Gaussian smearing of 0.01 eV and a dipole correction. Each gas is one molecule in a box, at the same cutoff. The PAW datasets are VASP's Al, C_GW_new, H_GW, In_d and O_GW_new, whose projectors are applied in real space on slabs. Structures were converged on r²SCAN+rVV10's own forces, to 0.03 eV/Å unless a doubt says otherwise, by our optimiser, in which a learned potential only chooses the next point. Each energy is then a single point from a fresh start, with its total moment held at a whole number. Where a closed shell on a slab had orbitals that polarise easily, or a narrow gap, a start with opposed moments was tried too, and a triplet if that won, if the gap was narrow or, in r²SCAN+rVV10, if one atom had filled and empty levels close together. A molecule with a small gap was tried at other total moments. Other methods began from r²SCAN+rVV10's moments, and on a slab kept an open shell's total. The lowest state is given, and that search can miss a lower one. The values in HSE06-D3(BJ), rev-vdW-DF2 and RPBE are such single points on r²SCAN+rVV10's structures, and not those methods' own minima or saddles. RPBE has no dispersion term, so can put a state that dispersion binds, as it does a large adsorbed molecule, far too high. The values on a finer k-mesh are single points on the same structures. Short launches in RPBE start each run, seed its spins, and print the charges of r²SCAN+rVV10's orbitals, which they then hold still. Their energies and forces, of which VASP can warn, aren't used.", "search": "Paths were searched with the potential PET-MAD (PET-MAD-S 1.6, learned from r²SCAN without spin), with D3(BJ) added. From 28 choices of reacting atoms it relaxed 222 poses with the bonds half made, tried to climb from 32 of them to saddles, and drove the bonds from 20 other starts, and found 52 paths, repeats included. The choices were of these sorts: at an OH bonded to two Al, with that group's own hydrogen; at an OH bonded to two Al, with the proton of a neighbour, an OH bonded to two Al; at an OH bonded to two Al, with that group's own hydrogen, from a start that also touches an OH bonded to two Al. A second learned potential made 192 further searches for saddles and relaxed 200 poses of the adsorbed gas. 8 of the lowest paths were then tried in DFT. The record gives one that runs downhill from the gas if there is one, and otherwise the lowest, preferring those without side reactions. Each saddle has a negative curvature in DFT, and was followed down on both sides. A lower path, or another reaction altogether, may exist. Any barrier between the gas and the path's start wasn't searched for in DFT.", "zero_point_terms": "They are harmonic, from the vibrations of 14 atoms at and around the reacting bonds, with all the others held. Each is for r²SCAN+rVV10's own states, and needn't suit a method whose value is between others. None is given for a value whose free molecule isn't wholly among those atoms. DFT's are from central differences of 0.03 Å, which soften the turning of an X–H, so that a free H₂'s or HF's reads up to about 200i cm⁻¹. "}, "known_errors": ["This sort of step missed our check against measurements. Against 4 measured apparent activation energies, of silanes with silica's OH and of water with Al–CH₃, with zero-point terms added, r²SCAN+rVV10 was off by 0.27 eV on average (31% of their mean size), and too low in 2. On the same structures the error was 0.26 eV (30%) in HSE06-D3(BJ), 0.28 eV (33%) in rev-vdW-DF2, 0.48 eV (56%) in RPBE. Of 5 differences over 0.3 eV between those cases, r²SCAN+rVV10 had the right sign in 3, and was off by 0.45 eV (55%) on average. One reference was measured in supercritical CO₂, and one is our slope through two measured rates. No barrier of a metal precursor, or on a nitride, was checked. As a rough test of energies, one molecule's ligand exchanges in r²SCAN+rVV10 released this share of a whole cycle's measured heat, which includes the film's condensation: 72% for Al₂O₃. These checks, and any counts of repeated searches, are from calculations in our DFT code, another code. On our DFT code's structures for 81 cases, VASP's barriers and energies differed from that code's by a mean 0.016 eV in r²SCAN+rVV10 (1.4% of their mean size), by 0.009 eV or less in HSE06-D3(BJ) and RPBE (under 1%), and by 0.031 eV in rev-vdW-DF2 (3%). In the 38 quickest of 64 cases that were repeated whole, r²SCAN+rVV10's values differed by a median 0.013 eV (1%). But three of those searches ended with another path or site, and had values up to fourfold, or 1.5 eV, apart.", "In 97 random steps of this kind, searched with one potential, a second search with twice the tries found a path more than 0.1 eV lower, or one with no barrier, in 16, where barriers averaged 0.9 eV. Three slower ones hadn't ended, and neither search can find a mechanism that wasn't among its routes.", "In our DFT code, a finer k-mesh moved barriers and reaction energies by under 0.01 eV on average (under 1%), and by 0.17 eV at most.", "Energies are electronic ones, extrapolated to no smearing, with no zero-point, thermal or entropy terms and no spin–orbit coupling. They hold for this slab and coverage, and the slab's size wasn't varied for this case."], "reacting_bonds": {"site_and_mechanism": "at an OH bonded to two Al, with that group's own hydrogen, from a start that also touches an OH bonded to two Al", "bonds_to_form": ["H141–C164", "In155–O121"], "bonds_to_break": ["O121–H141", "In155–C164"], "pairs_that_the_search_drew_together": ["In155–O114"]}, "outcome": "One saddle was found on the path.", "values": [{"quantity": "barrier", "definition": "The energy of the saddle less that of the adsorbed complex. The path itself starts 0.07 eV above the latter, and no barrier between those two was calculated.", "eV": {"r²SCAN+rVV10": 1.04, "HSE06-D3(BJ)": 1.14, "rev-vdW-DF2": 0.99, "RPBE": 1.18, "r²SCAN+rVV10 on a finer k-mesh": 1.04}, "agreement": "The slab's 3 methods with dispersion span 0.15 eV, or 14% of r²SCAN+rVV10's value.", "zero_point_term_to_add_eV": {"r²SCAN+rVV10": -0.11}}, {"quantity": "saddle's energy from the gas", "definition": "The energy of the saddle less that of the reactants apart. It's negative where the saddle lies below the gas's level.", "eV": {"r²SCAN+rVV10": -0.39, "HSE06-D3(BJ)": -0.38, "rev-vdW-DF2": -0.22, "RPBE": 1.5, "r²SCAN+rVV10 on a finer k-mesh": -0.39}, "agreement": "The slab's 3 methods with dispersion agree on the sign, and span 0.17 eV, or 44% of r²SCAN+rVV10's value. RPBE, without dispersion, has the opposite sign to r²SCAN+rVV10."}, {"quantity": "reverse barrier", "definition": "The energy of the saddle less that of the path's end.", "eV": {"r²SCAN+rVV10": 1.76, "HSE06-D3(BJ)": 1.82, "rev-vdW-DF2": 1.7, "RPBE": 1.88, "r²SCAN+rVV10 on a finer k-mesh": 1.76}, "agreement": "The slab's 3 methods with dispersion span 0.12 eV, or 7% of r²SCAN+rVV10's value.", "zero_point_term_to_add_eV": {"r²SCAN+rVV10": -0.14}}, {"quantity": "largest rise", "definition": "Each method's own largest rise from one state to a later one, between the reactants and the products, among the states that it calculated. In r²SCAN+rVV10 it's from the adsorbed complex to the saddle.", "eV": {"r²SCAN+rVV10": 1.04, "HSE06-D3(BJ)": 1.14, "rev-vdW-DF2": 0.99, "RPBE": 1.5, "r²SCAN+rVV10 on a finer k-mesh": 1.04}, "agreement": "The slab's 3 methods with dispersion span 0.15 eV, or 14% of r²SCAN+rVV10's value.", "zero_point_term_to_add_eV": {"r²SCAN+rVV10": -0.11}}, {"quantity": "adsorption energy", "definition": "The energy of the adsorbed complex less that of the reactants apart. It's negative where the gas binds, before it reacts. Only places near the reacting sites were searched.", "eV": {"r²SCAN+rVV10": -1.43, "HSE06-D3(BJ)": -1.52, "rev-vdW-DF2": -1.21, "RPBE": 0.31, "r²SCAN+rVV10 on a finer k-mesh": -1.43}, "agreement": "The slab's 3 methods with dispersion agree on the sign, and span 0.31 eV, or 22% of r²SCAN+rVV10's value. RPBE, without dispersion, has the opposite sign to r²SCAN+rVV10."}, {"quantity": "reaction energy", "definition": "The energy of the products apart less that of the reactants apart. It's negative where the step releases energy. The surface after was relaxed from this path's end, and may not be in its lowest form.", "eV": {"r²SCAN+rVV10": -1.84, "HSE06-D3(BJ)": -1.89, "rev-vdW-DF2": -1.65, "RPBE": -0.67, "r²SCAN+rVV10 on a finer k-mesh": -1.84}, "agreement": "The slab's 3 methods with dispersion agree on the sign, and span 0.24 eV, or 13% of r²SCAN+rVV10's value. RPBE, without dispersion, has the same sign as r²SCAN+rVV10."}, {"quantity": "reaction energy before anything leaves", "definition": "The energy of the path's end less that of the reactants apart.", "eV": {"r²SCAN+rVV10": -2.15, "HSE06-D3(BJ)": -2.2, "rev-vdW-DF2": -1.92, "RPBE": -0.39, "r²SCAN+rVV10 on a finer k-mesh": -2.15}, "agreement": "The slab's 3 methods with dispersion agree on the sign, and span 0.28 eV, or 13% of r²SCAN+rVV10's value. RPBE, without dispersion, has the same sign as r²SCAN+rVV10."}, {"quantity": "desorption energy of what leaves", "definition": "The energy of the products apart less that of the path's end. It includes the surface's relaxation afterwards, and no barrier to it was searched for.", "eV": {"r²SCAN+rVV10": 0.32, "HSE06-D3(BJ)": 0.31, "rev-vdW-DF2": 0.27, "RPBE": -0.29, "r²SCAN+rVV10 on a finer k-mesh": 0.32}, "agreement": "The slab's 3 methods with dispersion agree on the sign, and span 0.05 eV, or 16% of r²SCAN+rVV10's value. RPBE, without dispersion, has the opposite sign to r²SCAN+rVV10."}], "rate_constants": {"about": "log₁₀ of rates in s⁻¹ over one saddle at one site, by harmonic transition-state theory. Each takes its method's energies, and r²SCAN+rVV10's quantum vibrations of the atoms that the zero-point terms cover, with those under 50 cm⁻¹ raised to that. The spread is that of the methods with dispersion. It isn't the whole error, since tunnelling, other paths, anharmonic motion and the other atoms' entropy are left out. None is given where a barrier is too low for the theory, or from a molecule that the method binds by under 3kT. They haven't been checked against measurements, and aren't rates of growth or etching.", "tables": [{"of": "From the adsorbed complex over the saddle. The molecule can desorb instead, so this doesn't rank gases by how readily they react.", "rates": [{"celsius": 100, "log10_per_second": {"r²SCAN+rVV10": 0.1, "HSE06-D3(BJ)": -1.2, "rev-vdW-DF2": 0.8, "RPBE": null}, "spread_in_decades": 2.0}, {"celsius": 200, "log10_per_second": {"r²SCAN+rVV10": 2.8, "HSE06-D3(BJ)": 1.8, "rev-vdW-DF2": 3.3, "RPBE": null}, "spread_in_decades": 1.5}, {"celsius": 300, "log10_per_second": {"r²SCAN+rVV10": 4.5, "HSE06-D3(BJ)": 3.7, "rev-vdW-DF2": 5.0, "RPBE": null}, "spread_in_decades": 1.3}, {"celsius": 400, "log10_per_second": {"r²SCAN+rVV10": 5.7, "HSE06-D3(BJ)": 5.0, "rev-vdW-DF2": 6.1, "RPBE": null}, "spread_in_decades": 1.1}]}, {"of": "Backwards from the path's end over the saddle. The molecule can desorb instead, so this doesn't rank gases by how readily they react.", "rates": [{"celsius": 100, "log10_per_second": {"r²SCAN+rVV10": -9.4, "HSE06-D3(BJ)": -10.2, "rev-vdW-DF2": -8.6, "RPBE": null}, "spread_in_decades": 1.6}, {"celsius": 200, "log10_per_second": {"r²SCAN+rVV10": -4.8, "HSE06-D3(BJ)": -5.4, "rev-vdW-DF2": -4.1, "RPBE": null}, "spread_in_decades": 1.3}, {"celsius": 300, "log10_per_second": {"r²SCAN+rVV10": -1.8, "HSE06-D3(BJ)": -2.3, "rev-vdW-DF2": -1.2, "RPBE": null}, "spread_in_decades": 1.1}, {"celsius": 400, "log10_per_second": {"r²SCAN+rVV10": 0.4, "HSE06-D3(BJ)": -0.1, "rev-vdW-DF2": 0.9, "RPBE": null}, "spread_in_decades": 1.0}]}]}, "notes": ["A separate search over sites and conformers found no product of this equation alone that lies more than 0.05 eV below this path's.", "DFT's first path began with a bond already parted or formed, and the way there raised its top to +0.03 eV from the reactants apart in r²SCAN+rVV10. It then tried the proposed paths that start whole and whose saddles lay below that. This record gives the second path. The first's last energy is -1.48 eV.", "HSE06-D3(BJ)'s exact exchange is on VASP's coarser grid (PRECFOCK = Fast). "], "states": {"about": "All of these are r²SCAN+rVV10's, unless a key names another method. An atom's number is its place in the cell, and a bonded neighbour is any atom within about 1.3 times the sum of the covalent radii, which at a saddle can be a mere contact. Energies count from the surface before the step, with any arriving gas far away. An imaginary wavenumber is from DFT's curvature along a direction that the optimiser's model gave, so its size is roughly a lower limit. Stiff vibrations are the harmonic ones above 1300 cm⁻¹, of the atoms around the reacting bonds alone. A slab's gap and edges are those of the whole thin slab at its k-points, surface states and underside included, so they aren't the material's own. Where a molecule has no bound empty level, its LUMO is a state of its box. The dipole is the whole cell's, and is positive where its positive end is on top. Bader's charges are from VASP's smooth valence density, in basins that critic2 found, and in tests lay up to 0.23 e from those of our DFT code (about 6% of Si's, and 10% of H's). ", "in_order": [{"state": "the surface before the step", "is": "a minimum", "lengths_Å": {"O121–H141": 0.96}, "stiff_vibrations_per_cm": [3807, 3870], "bonded_neighbours_Å": {"O114": "H135 0.96, Al110 1.83, Al100 1.94", "O121": "H141 0.96, Al107 1.82, Al100 1.93", "H141": "O121 0.96"}, "bader_charges_e": {"O114": -1.45, "O121": -1.47, "H141": 0.63}, "gap_eV": {"r²SCAN+rVV10": 4.97, "HSE06-D3(BJ)": 5.65}, "band_edges_from_the_vacuum_eV": {"r²SCAN+rVV10": {"highest_filled": -5.57, "lowest_empty": -0.6}, "HSE06-D3(BJ)": {"highest_filled": -6.32, "lowest_empty": -0.67}}, "dipole_e_Å": 0.85}, {"state": "the arriving gas", "is": "a molecule of InC₆H₁₅", "lengths_Å": {"In155–C164": 2.19}, "stiff_vibrations_per_cm": [1441, 3009, 3048], "bonded_neighbours_Å": {"In155": "C171 2.19, C164 2.19, C157 2.19", "C164": "H169 1.10, H168 1.10, C163 1.53, In155 2.19"}, "bader_charges_e": {"In155": 1.14, "C164": -0.26}, "homo_lumo_gap_eV": {"r²SCAN+rVV10": 4.09, "HSE06-D3(BJ)": 4.74}}, {"state": "the adsorbed complex", "is": "a minimum off the path, the lowest that was found with the gas whole, which may lie at another site", "energy_eV": -1.43, "lengths_Å": {"In155–C164": 2.21, "In155–O129": 2.34, "In155–H152": 2.67}, "stiff_vibrations_per_cm": [1468, 2997, 3035, 3781, 3865], "bonded_neighbours_Å": {"O129": "H152 0.98, Al110 1.86, Al101 2.03, In155 2.34", "H152": "O129 0.98", "In155": "C164 2.21, C171 2.22, C157 2.22, O129 2.34", "C164": "H169 1.10, H168 1.10, C163 1.53, In155 2.21"}, "bader_charges_e": {"O129": -1.49, "H152": 0.68, "In155": 1.24, "C164": -0.28, "sum over the atoms from the gas": -0.04}, "gap_eV": {"r²SCAN+rVV10": 4.47, "HSE06-D3(BJ)": 4.92}, "dipole_e_Å": 0.48, "other_bonds_since_the_reactants": "O129–In155 formed"}, {"state": "the path's start", "is": "a minimum", "energy_eV": -1.36, "lengths_Å": {"H141–C164": 2.16, "In155–O121": 3.58, "O121–H141": 0.96, "In155–C164": 2.22, "In155–O114": 2.39}}, {"state": "the saddle", "is": "a saddle", "energy_eV": -0.39, "lengths_Å": {"H141–C164": 1.33, "In155–O121": 3.03, "O121–H141": 1.35, "In155–C164": 2.48, "In155–O114": 2.29}, "angles_deg": {"O121–H141–C164": 164, "In155–C164–H141": 64, "H141–O121–In155": 43, "C164–In155–O121": 57}, "imaginary_wavenumber_per_cm": 1112, "stiff_vibrations_per_cm": [1342, 1445, 1605, 2954, 3005, 3578], "bonded_neighbours_Å": {"O114": "H135 0.97, Al110 1.84, Al100 2.00, In155 2.29", "O121": "Al107 1.77, Al100 1.83", "H141": "C164 1.33", "In155": "C157 2.19, C171 2.21, C164 2.48, O114 2.29, O128 2.54", "C164": "H169 1.10, H168 1.10, H141 1.33, C163 1.53, In155 2.48"}, "bader_charges_e": {"O114": -1.47, "O121": -1.53, "H141": 0.38, "In155": 1.43, "C164": -0.28}, "gap_eV": {"r²SCAN+rVV10": 4.23, "HSE06-D3(BJ)": 4.73}, "dipole_e_Å": 0.53, "other_bonds_since_the_reactants": "O128–In155 formed"}, {"state": "the path's end", "is": "a minimum", "energy_eV": -2.15, "lengths_Å": {"H141–C164": 1.1, "In155–O121": 2.09, "O121–H141": 2.83, "In155–C164": 3.53, "In155–O114": 2.37}, "stiff_vibrations_per_cm": [1378, 1480, 1494, 3009, 3073, 3090, 3568], "bonded_neighbours_Å": {"O114": "H135 0.97, Al110 1.84, Al100 2.05, In155 2.37", "O121": "Al107 1.78, Al100 1.88, In155 2.09", "H141": "C164 1.10", "In155": "O121 2.09, O114 2.37, C157 2.19, C171 2.21", "C164": "H168 1.09, H169 1.09, H141 1.10, C163 1.52"}, "bader_charges_e": {"O114": -1.48, "O121": -1.51, "H141": -0.02, "In155": 1.46, "C164": 0.09}, "gap_eV": {"r²SCAN+rVV10": 4.07, "HSE06-D3(BJ)": 4.55}, "dipole_e_Å": 0.5}, {"state": "the surface after the step", "is": "a minimum", "lengths_Å": {"In155–O121": 2.09, "In155–O114": 2.36}, "stiff_vibrations_per_cm": [3560], "bonded_neighbours_Å": {"O114": "H135 0.97, Al110 1.84, Al100 2.06, In155 2.36", "O121": "Al107 1.78, Al100 1.88, In155 2.09", "In155": "O121 2.09, O114 2.36, C157 2.19, C171 2.21"}, "bader_charges_e": {"O114": -1.48, "O121": -1.51, "In155": 1.46}, "gap_eV": {"r²SCAN+rVV10": 4.02, "HSE06-D3(BJ)": 4.51}, "band_edges_from_the_vacuum_eV": {"r²SCAN+rVV10": {"highest_filled": -4.96, "lowest_empty": -0.94}, "HSE06-D3(BJ)": {"highest_filled": -5.48, "lowest_empty": -0.97}}, "dipole_e_Å": 0.46}, {"state": "the leaving gas", "is": "a molecule of C₂H₆", "lengths_Å": {"H141–C164": 1.09}, "stiff_vibrations_per_cm": [1403, 1496, 1497, 3025, 3091, 3094], "bonded_neighbours_Å": {"H141": "C164 1.09", "C164": "H168 1.09, H169 1.09, H141 1.09, C163 1.52"}, "bader_charges_e": {"H141": -0.05, "C164": 0.12}, "homo_lumo_gap_eV": {"r²SCAN+rVV10": 8.32, "HSE06-D3(BJ)": 8.74}}]}, "structures": {"about": "Positions in Å of the reacting groups and the atoms that hold them, with the vacuum along +z. The slab is periodic in its plane, so two bonded atoms may be printed a cell apart. The minima and saddles are r²SCAN+rVV10's.", "the path's start": "Al100 1.79 5.19 11.40; Al107 -0.92 4.69 11.72; Al110 2.74 7.81 11.71; O114 1.60 6.73 12.70; O121 0.62 4.26 12.56; O128 3.15 4.67 12.61; H135 0.82 7.31 12.67; H141 0.76 4.53 13.47; In155 1.89 6.47 15.07; C156 4.67 7.69 15.93; C157 4.03 6.35 15.53; H158 5.75 7.61 16.10; H159 4.22 8.08 16.85; H160 4.52 8.47 15.17; H161 4.11 5.65 16.37; H162 4.57 5.88 14.71; C163 1.25 3.36 15.69; C164 0.61 4.74 15.62; H165 2.17 3.38 16.28; H166 0.59 2.61 16.14; H167 1.52 2.99 14.69; H168 0.31 5.06 16.63; H169 -0.34 4.72 15.06; C170 -0.68 8.16 15.79; C171 0.84 8.34 15.61; H172 -1.14 7.66 14.93; H173 -0.90 7.53 16.65; H174 -1.21 9.11 15.94; H175 1.27 8.71 16.55; H176 1.10 9.10 14.86", "the saddle": "Al100 1.75 5.16 11.42; Al107 -0.87 4.68 11.76; Al110 2.75 7.81 11.68; O114 1.65 6.72 12.67; O121 0.64 4.30 12.60; O128 3.19 4.70 12.62; H135 0.85 7.26 12.78; H141 0.79 4.26 13.94; In155 2.23 5.82 14.69; C156 5.17 6.21 15.75; C157 4.11 5.13 15.59; H158 6.04 5.86 16.33; H159 4.78 7.09 16.29; H160 5.56 6.56 14.79; H161 3.83 4.72 16.57; H162 4.49 4.29 14.99; C163 1.25 2.58 15.50; C164 0.67 3.97 15.24; H165 2.35 2.60 15.54; H166 0.91 2.16 16.46; H167 0.95 1.88 14.72; H168 0.82 4.59 16.14; H169 -0.43 3.93 15.18; C170 -0.35 7.34 15.81; C171 1.16 7.52 15.60; H172 -0.86 7.01 14.90; H173 -0.55 6.57 16.56; H174 -0.84 8.26 16.16; H175 1.64 7.75 16.56; H176 1.37 8.37 14.94", "the path's end": "Al100 1.76 5.17 11.38; Al107 -0.88 4.68 11.75; Al110 2.74 7.80 11.71; O114 1.63 6.72 12.71; O121 0.63 4.31 12.62; O128 3.17 4.70 12.58; H135 0.85 7.30 12.77; H141 -0.09 2.81 14.90; In155 1.34 5.11 14.42; C156 4.16 5.10 15.72; C157 2.95 4.17 15.56; H158 4.98 4.63 16.28; H159 3.89 6.01 16.27; H160 4.56 5.41 14.75; H161 2.57 3.88 16.54; H162 3.24 3.26 15.03; C163 0.55 0.93 15.76; C164 -0.18 2.26 15.85; H165 1.62 1.09 15.57; H166 0.47 0.36 16.68; H167 0.14 0.33 14.94; H168 0.22 2.89 16.64; H169 -1.25 2.12 16.04; C170 -1.47 5.66 15.82; C171 -0.14 6.36 15.49; H172 -1.93 5.26 14.92; H173 -1.32 4.83 16.52; H174 -2.19 6.34 16.29; H175 0.34 6.71 16.41; H176 -0.33 7.25 14.87"}, "run_times": ["search for the step's paths with the learned potential PET-MAD and D3(BJ) (176 atoms): 6,279 s on 16 vCPUs (AMD EPYC).", "first guesses at the step's saddles with the learned potential PET-MAD and D3(BJ) (176 atoms): 735 s on 16 vCPUs (AMD EPYC).", "searches for saddles and their ends with a learned potential, and not DFT, 3 runs (176 atoms): 48 to 166 s each on one shared H100.", "turning groups about their bonds, with no energies: 4 s on 4 vCPUs (AMD EPYC).", "relaxations with a learned potential, and not DFT, 2 runs (168 to 176 atoms): 38 to 48 s each on one shared H100.", "checks of the proposed structures with the learned potential PET-MAD and D3(BJ), 2 runs (176 atoms): 56 to 1,016 s each on 8 vCPUs (AMD EPYC, Intel Xeon).", "r²SCAN+rVV10 relaxation in VASP, with the learned potential PET-MAD choosing the steps, 14 runs (154 to 176 atoms): 398 to 1,424 s each on 32 vCPUs (AMD EPYC, Intel Xeon).", "r²SCAN+rVV10 single point in VASP, after a rough start in RPBE, 32 runs (154 to 176 atoms): 251 to 704 s each on 32 vCPUs (AMD EPYC, Intel Xeon).", "r²SCAN+rVV10 relaxation of a molecule in VASP, with the learned potential PET-MAD choosing the steps, 5 runs (8 to 22 atoms): 96 to 4,050 s each on 8 vCPUs (AMD EPYC, Intel Xeon).", "r²SCAN+rVV10 single point of a molecule in VASP, after a rough start in RPBE, 8 runs (8 to 22 atoms): 49 to 232 s each on 8 vCPUs (AMD EPYC, Intel Xeon).", "r²SCAN+rVV10 search for saddles and their ends in VASP, with the learned potential PET-MAD choosing the steps, 4 runs (176 atoms): 5,474 to 17,088 s each on 32 vCPUs (AMD EPYC).", "search for the lowest product with the learned potential PET-MAD and D3(BJ) (176 atoms): 867 s on 16 vCPUs (AMD EPYC).", "relaxations with the learned potential PET-MAD and D3(BJ) (168 atoms): 244 s on 16 vCPUs (Intel Xeon).", "rev-vdW-DF2 single point in VASP, after a rough start in RPBE, 10 runs (154 to 176 atoms): 248 to 438 s each on 16 vCPUs (AMD EPYC, Intel Xeon).", "RPBE single point in VASP, after a rough start in RPBE, 10 runs (154 to 176 atoms): 199 to 368 s each on 16 vCPUs (AMD EPYC, Intel Xeon).", "HSE06-D3(BJ) single point in VASP, after a rough start in RPBE, 10 runs (154 to 176 atoms): 676 to 1,513 s each on 32 vCPUs (AMD EPYC, Intel Xeon).", "rev-vdW-DF2 single point of a molecule in VASP, after a rough start in RPBE, 3 runs (8 to 22 atoms): 46 to 4,279 s each on 8 vCPUs (AMD EPYC, Intel Xeon).", "RPBE single point of a molecule in VASP, after a rough start in RPBE, 3 runs (8 to 22 atoms): 22 to 1,966 s each on 8 vCPUs (Intel Xeon).", "HSE06-D3(BJ) single point of a molecule in VASP, after a rough start in RPBE, 3 runs (8 to 22 atoms): 33 to 99 s each on 8 vCPUs (AMD EPYC, Intel Xeon).", "r²SCAN+rVV10 force constants by finite differences in VASP, 11 runs (154 to 176 atoms): 3,242 to 13,435 s each on 32 vCPUs (AMD EPYC, Intel Xeon).", "r²SCAN+rVV10 force constants by finite differences in VASP, 4 runs (8 to 22 atoms): 1,040 to 3,329 s each on 8 vCPUs (AMD EPYC)."]}